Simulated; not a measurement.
{"formula": "Cs4NdAc3S8", "space_group": "R-3m", "property": "electric field gradients and quadrupole couplings", "method": {"name": "r²SCAN+rVV10", "program": "our DFT code", "known_error": "In our tests on 74 crystals, 83 quadrupole couplings of various elements lay typically 10% from the measured ones, and within 25% four times in five, though small ones can be far off."}, "notes": ["The gradients are for atoms at rest. Vzz is the tensor's principal value of largest size. A coupling is the size of eQVzz/h, for the isotope's tabulated quadrupole moment Q (Stone, IAEA, INDC(NDS)-0833, 2021). A site's number counts its element's sites in the structure's order.", "We haven't compared a gradient at Ac with measurement, so the known error doesn't cover it.", "Any hyperfine field from the 4f moments of Nd is left out.", "The values leave out spin–orbit coupling.", "The remaining notes are on the crystal's structure and ground state.", "Nd is calculated as trivalent, with its 4f electrons held in the core, so their moment and levels are left out. Its PAW file is pslibrary's, regenerated with an added f projector that was set by agreement with VASP.", "The gap in r²SCAN+rVV10 is usually too narrow, but the 4f levels that are left out, above all Pr's and Tb's, can really lie inside a wide gap, and make the real one narrower still.", "The ground state's values with spin–orbit coupling are our DFT code's without it, plus the changes that VASP finds in r²SCAN, since our DFT code can't add it with our PAW files that hold 4f electrons in the core."], "structure": {"cell": {"a": 8.787, "c": 24.176}, "sites": [["Cs", "3a", 0, 0, 0], ["Cs", "9e", 0.5, 0, 0], ["Nd", "3b", 0, 0, 0.5], ["Ac", "9d", 0.5, 0, 0.5], ["S", "6c", 0, 0, 0.2321], ["S", "18h", 0.1614, 0.8386, 0.5639]], "relaxed_in": "r²SCAN+rVV10", "starting_structure": "a calculated one from the Alexandria database"}, "values": {"sites": {"Cs1": {"Vzz_1e21_V_per_m2": -10.1, "asymmetry": 0.0, "isotope": "133Cs", "quadrupole_coupling_size_MHz": 0.839, "highest_NQR_line_MHz": 0.18}, "Cs2": {"Vzz_1e21_V_per_m2": -12.5, "asymmetry": 0.14, "isotope": "133Cs", "quadrupole_coupling_size_MHz": 1.04, "highest_NQR_line_MHz": 0.222}, "Nd": {"Vzz_1e21_V_per_m2": null}, "Ac": {"Vzz_1e21_V_per_m2": 16.6, "asymmetry": 0.21}, "S1": {"Vzz_1e21_V_per_m2": 0.59, "asymmetry": 0.0, "Vzz_axis": "along c", "isotope": "33S", "quadrupole_coupling_size_MHz": 0.996, "highest_NQR_line_MHz": 0.498}, "S2": {"Vzz_1e21_V_per_m2": 1.33, "asymmetry": 0.29, "Vzz_axis": "towards a neighbouring Nd", "isotope": "33S", "quadrupole_coupling_size_MHz": 2.23, "highest_NQR_line_MHz": 1.13}}}, "ground_state": {"method": "r²SCAN+rVV10", "program": "our DFT code", "energy_above_hull_meV_per_atom": 8, "magnetic_order_without_4f_moments": "none"}, "notes_on_the_results": {"notes": ["In 10²¹ V/m², Vzz comes out as +4.97 (asymmetry 0.00) at Nd. That isn't given as a value, since the 4f electrons are frozen as a round shell, which leaves out their own gradient.", "By Löwdin's projections, S1's p orbital along the axis of Vzz holds 1.55 electrons, and the two across it 1.57 each on average; S2's p orbital along the axis of Vzz holds 1.57 electrons, and the two across it 1.58 each on average. These counts move charge from anions to cations, so they compare only between sites with like neighbours, and to about 0.03 electron. In our tests an imbalance of under 0.2 electron followed the gradient poorly."]}, "run_times": {"this_property": ["Our DFT code, r²SCAN+rVV10 single point with electric field gradients (16 atoms, 108 k-points): 24 s on 16 vCPUs (Intel Xeon).", "Our DFT code, r²SCAN+rVV10 single point (16 atoms, 108 k-points): 26 s on 16 vCPUs (Intel Xeon).", "Together these used 13 vCPU-minutes."]}}